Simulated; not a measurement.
{"material": "Fm-3m Co₂FeAl(110) on P2₁/m Ta₂Se₃(10-1)", "family": "joints between two conductors", "design": {"substrate": "Ta2Se3", "film": "Co2FeAl", "fit": 1}, "method": "One abrupt interface between two stoichiometric slabs in vacuum, at 0 K, with the film strained to the substrate. Indices are on the axes of each space group's standard setting. Each crystal was relaxed beforehand in r²SCAN+rVV10 in VASP. The learned potential PET-MAD ranked its faces and endings, and with D3 chose the arrangement, and but for magnetic metals and some other magnets set the film's thinning and inner displacements and each slab's far face, which DFT holds as they are. r²SCAN+rVV10 in our DFT code (PAW, 480 eV, dipole correction) relaxed up to 6 Å on each side of the interface, and the same atoms of each slab alone, for up to three pairs of endings. The values are those of the pair with the highest work of separation less the cost of its two cuts, which is the potential's less what the bare slabs gain in DFT.", "check_against_measurements": {"summary": "The works were compared with published values for 30 pairs. The 6 pairs of solid elements, whose values rest on estimated surface energies, were 0.27 J/m² off (root mean square), but the 24 of a metal on a carbide, nitride or boride, mostly measured as liquid drops and then raised by 28% (the median by which the solid metals' calculated surface energies exceed their liquids' measured surface tensions), were 1.3 J/m² too high on average, and their differences hardly beat predicting none (1.15 against 1.26 J/m²). The work functions of 41 faces, nearly all of elements, were 0.31 eV off, and 0.11 eV too low on average. Works between other compounds, and the distance, are unchecked. About a fifth of the library was added after this comparison: most of its magnets, ordered alloys and semimetals, every crystal of over 24 atoms, and those with Pr, Nd or a noble gas.", "properties": {"work of separation": {"bar": "missed, with an error in a change of 1.18 J/m², against a bar of 0.45 and 1.44 for predicting no change", "least_change_taken_as_resolved": "1.45 J/m²"}, "contact potential": {"bar": "missed, with an error in a change of 0.41 eV, against a bar of 0.30 and 0.82 for predicting no change", "least_change_taken_as_resolved": "0.45 eV"}}}, "warnings": ["Nothing tests how far the two crystals would react in time, or whether this interface could be grown. Other faces, endings or oxygen contents can give very different values."], "substrate": {"formula": "Ta2Se3", "space_group": "P2_1/m", "lattice_lengths_A": [6.552, 3.415, 9.216], "face": "(10-1)", "cells_in_the_ending": 1, "outer_planes_before_relaxing": "Se₂, Se at 0.5 Å, Ta at 0.8 Å, Ta₂ at 1.8 Å", "on_the_relaxed_bare_face": "each element's outermost atom lies at a depth of 0.0 Å for Se and 1.0 Å for Ta", "bare_work_function_eV": 4.6}, "film": {"formula": "Co2FeAl", "space_group": "Fm-3m", "lattice_lengths_A": [5.644, 5.644, 5.644], "face": "(110)", "cells_in_the_ending": 1, "outer_planes_before_relaxing": "Co₂FeAl, Co₂FeAl at 2.0 Å", "on_the_relaxed_bare_face": "each element's outermost atom lies at a depth of 0.0 Å for Al, 0.1 Å for Co and 0.1 Å for Fe", "note": "The lattice lengths are the unstrained crystal's, and the bare levels the strained film's.", "bare_work_function_eV": 4.86}, "fit": "3 cells of Co₂FeAl(110) on 2 of Ta₂Se₃(10-1), with [1-1-2] along [010], in 67.7 Å² and 112 atoms; the film is strained by +1.4% and −1.2% in the plane and −0.1% along its normal", "values": {"work_of_separation_J_per_m2": 1.38, "shortest_distance_across_A": 2.3, "contact_potential_eV": 0.27}, "standard_errors": {}, "definitions": {"work_of_separation_J_per_m2": "The energy to part the interface into two relaxed slabs, with the film still strained.", "shortest_distance_across_A": "The shortest distance between an atom of the substrate and one of the film.", "contact_potential_eV": "The film's work function less the substrate's, on the bare faces that join."}, "search": ["the learned potential PET-MAD, with D3's dispersion, relaxed 32 placings, and has a work of separation of 1.34 J/m² for this one", "Ta₂Se₃ ends, before relaxing and in one cell of its face, in Se₂, Se at 0.5 Å, Ta at 0.8 Å, Ta₂ at 1.8 Å", "Co₂FeAl ends, before relaxing and in one cell of its face, in Co₂FeAl, Co₂FeAl at 2.0 Å", "the potential has no spin, and was given Ni in place of Co and Cr in place of Fe", "in the search, ferromagnetic Co₂FeAl kept its bulk's structure throughout"], "other_endings": [], "bonding": "shortest distance across 2.30 Å (Co–Se, the film's atom first); contacts within 1.17 times their covalent radii and 0.7 Å of both atoms' shortest: Co–Se 7.4 per nm² at 2.30–2.51 Å, Fe–Se 5.9 per nm² at 2.60–2.91 Å, Al–Se 1.5 per nm² at 2.80 Å, Co–Ta 3.0 per nm² at 2.86–3.04 Å, Fe–Ta 1.5 per nm² at 3.11 Å, Al–Ta 3.0 per nm² at 3.14–3.24 Å", "structure": {"cell_A": [[6.83, 0.0, 0.0], [0.0, 9.912, 0.0], [0.0, 0.0, 35.84]], "symbols": "Se Se Se Ta Ta Ta Ta Se Se Se Se Se Se Ta Ta Ta Ta Se Se Se Se Se Se Ta Ta Ta Ta Se Se Se Se Se Se Ta Ta Ta Ta Se Se Se Co Co Fe Al Co Co Fe Al Co Co Fe Al Co Co Fe Al Co Co Fe Al Co Co Fe Al Co Co Fe Al Co Co Fe Al Co Co Fe Al Co Co Fe Al Co Co Fe Al Co Co Fe Al Co Co Fe Al Co Co Fe Al Co Co Fe Al Co Co Fe Al Co Co Fe Al Co Co Fe Al", "substrate_atoms": 40, "positions_from_the_learned_potential_A": [[0.86, 9.64, 7.26], [2.57, 6.41, 7.13], [0.86, 3.42, 7.55], [2.57, 1.59, 8.08], [2.56, 8.29, 8.84], [0.86, 5.81, 8.95], [0.86, 2.62, 10.09], [2.57, 0.7, 10.42], [0.86, 7.7, 10.63], [2.57, 4.6, 10.73], [0.85, 2.51, 13.06], [2.6, 9.22, 13.07], [0.85, 6.3, 13.54], [2.58, 4.46, 13.81], [2.63, 1.23, 14.73], [0.85, 8.7, 14.8], [0.93, 5.42, 16.01], [2.57, 3.44, 16.2], [0.87, 0.59, 16.55], [2.54, 7.52, 16.49], [4.27, 9.64, 7.26], [5.98, 6.41, 7.13], [4.27, 3.42, 7.55], [5.98, 1.59, 8.08], [5.98, 8.29, 8.84], [4.27, 5.81, 8.95], [4.27, 2.62, 10.09], [5.98, 0.7, 10.42], [4.27, 7.7, 10.63], [5.98, 4.6, 10.73], [4.28, 2.51, 13.02], [5.97, 9.27, 13.06], [4.28, 6.34, 13.56], [5.95, 4.46, 13.85], [5.93, 1.26, 14.77], [4.31, 8.71, 14.89], [4.2, 5.43, 16.03], [5.97, 3.55, 16.29], [4.25, 0.65, 16.64], [6.0, 7.38, 16.55], [3.84, 4.81, 28.71], [1.56, 6.46, 28.71], [3.84, 7.28, 28.71], [1.56, 8.94, 28.71], [2.7, 8.11, 26.72], [4.98, 6.46, 26.72], [0.42, 7.28, 26.72], [2.7, 5.63, 26.72], [3.84, 4.81, 24.73], [1.56, 6.46, 24.73], [3.84, 7.28, 24.73], [1.56, 8.94, 24.73], [2.7, 8.11, 22.73], [4.98, 6.46, 22.73], [0.42, 7.28, 22.73], [2.7, 5.63, 22.73], [3.84, 4.81, 20.74], [1.56, 6.46, 20.74], [3.84, 7.28, 20.74], [1.56, 8.94, 20.74], [2.7, 8.11, 18.75], [4.98, 6.46, 18.75], [0.42, 7.28, 18.75], [2.7, 5.63, 18.75], [6.11, 8.11, 28.71], [3.84, 9.76, 28.71], [6.11, 0.68, 28.71], [3.84, 2.33, 28.71], [4.98, 1.5, 26.72], [0.42, 9.76, 26.72], [2.7, 0.68, 26.72], [4.98, 8.94, 26.72], [6.11, 8.11, 24.73], [3.84, 9.76, 24.73], [6.11, 0.68, 24.73], [3.84, 2.33, 24.73], [4.98, 1.5, 22.73], [0.42, 9.76, 22.73], [2.7, 0.68, 22.73], [4.98, 8.94, 22.73], [6.11, 8.11, 20.74], [3.84, 9.76, 20.74], [6.11, 0.68, 20.74], [3.84, 2.33, 20.74], [4.98, 1.5, 18.75], [0.42, 9.76, 18.75], [2.7, 0.68, 18.75], [4.98, 8.94, 18.75], [1.56, 1.5, 28.71], [6.11, 3.16, 28.71], [1.56, 3.98, 28.71], [6.11, 5.63, 28.71], [0.42, 4.81, 26.72], [2.7, 3.16, 26.72], [4.98, 3.98, 26.72], [0.42, 2.33, 26.72], [1.56, 1.5, 24.73], [6.11, 3.16, 24.73], [1.56, 3.98, 24.73], [6.11, 5.63, 24.73], [0.42, 4.81, 22.73], [2.7, 3.16, 22.73], [4.98, 3.98, 22.73], [0.42, 2.33, 22.73], [1.56, 1.5, 20.74], [6.11, 3.16, 20.74], [1.56, 3.98, 20.74], [6.11, 5.63, 20.74], [0.42, 4.81, 18.75], [2.7, 3.16, 18.75], [4.98, 3.98, 18.75], [0.42, 2.33, 18.75]], "relaxed_positions_A": [[0.86, 9.64, 7.26], [2.57, 6.41, 7.13], [0.86, 3.42, 7.55], [2.57, 1.59, 8.08], [2.56, 8.29, 8.84], [0.86, 5.81, 8.95], [0.86, 2.62, 10.09], [2.57, 0.7, 10.42], [0.86, 7.7, 10.63], [2.57, 4.6, 10.73], [0.86, 2.5, 13.04], [2.58, 9.2, 13.14], [0.84, 6.25, 13.56], [2.56, 4.4, 13.93], [2.38, 1.18, 14.81], [0.84, 8.59, 14.9], [0.96, 5.42, 16.04], [2.5, 3.39, 16.35], [0.81, 0.41, 16.69], [2.58, 7.52, 16.59], [4.27, 9.64, 7.26], [5.98, 6.41, 7.13], [4.27, 3.42, 7.55], [5.98, 1.59, 8.08], [5.98, 8.29, 8.84], [4.27, 5.81, 8.95], [4.27, 2.62, 10.09], [5.98, 0.7, 10.42], [4.27, 7.7, 10.63], [5.98, 4.6, 10.73], [4.27, 2.46, 13.15], [5.97, 9.24, 13.11], [4.28, 6.25, 13.63], [5.98, 4.39, 14.0], [6.15, 1.21, 14.78], [4.3, 8.64, 14.94], [4.17, 5.36, 16.09], [6.02, 3.57, 16.52], [4.31, 0.69, 16.54], [5.92, 7.3, 16.61], [3.79, 4.93, 28.81], [1.51, 6.59, 28.81], [3.79, 7.41, 28.81], [1.51, 9.06, 28.81], [2.65, 8.24, 26.82], [4.93, 6.59, 26.82], [0.38, 7.41, 26.82], [2.65, 5.76, 26.82], [3.79, 4.93, 24.83], [1.51, 6.59, 24.83], [3.79, 7.41, 24.83], [1.51, 9.06, 24.83], [2.66, 8.23, 22.84], [4.93, 6.58, 22.82], [0.38, 7.41, 22.84], [2.65, 5.75, 22.82], [3.79, 4.93, 20.78], [1.51, 6.58, 20.81], [3.8, 7.4, 20.82], [1.52, 9.05, 20.86], [2.66, 8.24, 18.89], [4.94, 6.55, 18.79], [0.39, 7.4, 18.86], [2.62, 5.78, 18.79], [6.07, 8.24, 28.81], [3.79, 9.89, 28.81], [6.07, 0.8, 28.81], [3.79, 2.46, 28.81], [4.93, 1.63, 26.82], [0.38, 9.89, 26.82], [2.65, 0.8, 26.82], [4.93, 9.06, 26.82], [6.07, 8.24, 24.83], [3.79, 9.89, 24.83], [6.07, 0.8, 24.83], [3.79, 2.46, 24.83], [4.92, 1.63, 22.82], [0.37, 9.89, 22.83], [2.65, 0.8, 22.85], [4.93, 9.06, 22.83], [6.09, 8.23, 20.82], [3.79, 9.89, 20.83], [6.05, 0.81, 20.84], [3.78, 2.46, 20.81], [4.91, 1.62, 18.8], [0.39, 9.92, 18.91], [2.66, 0.78, 18.9], [4.94, 9.05, 18.88], [1.51, 1.63, 28.81], [6.07, 3.28, 28.81], [1.51, 4.11, 28.81], [6.07, 5.76, 28.81], [0.38, 4.93, 26.82], [2.65, 3.28, 26.82], [4.93, 4.11, 26.82], [0.38, 2.46, 26.82], [1.51, 1.63, 24.83], [6.07, 3.28, 24.83], [1.51, 4.11, 24.83], [6.07, 5.76, 24.83], [0.37, 4.93, 22.81], [2.65, 3.28, 22.81], [4.92, 4.11, 22.83], [0.37, 2.46, 22.83], [1.53, 1.62, 20.85], [6.04, 3.29, 20.81], [1.51, 4.11, 20.8], [6.07, 5.76, 20.82], [0.35, 4.93, 18.78], [2.65, 3.32, 18.75], [4.91, 4.13, 18.85], [0.41, 2.45, 18.94]], "largest_force_eV_per_A": 0.074}, "run_times": ["structure search with the learned potential PET-MAD and D3 (112 atoms): 184 s on 16 vCPUs (AMD EPYC).", "r²SCAN+rVV10 relaxation of a slab in our DFT code, 3 runs (40 to 112 atoms): 59 to 3,377 s each on 16 vCPUs (AMD EPYC).", "r²SCAN+rVV10 single point of a slab in our DFT code (112 atoms): 1,505 s on 60 vCPUs (Intel Xeon).", "r²SCAN+rVV10 single point of a slab in our DFT code, 2 runs (40 to 72 atoms): 44 to 251 s each on 16 vCPUs (AMD EPYC)."]}